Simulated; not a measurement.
{"formula": "Rb2MnNp2Te6", "space_group": "C2/m", "property": "Mössbauer parameters", "of": {"nucleus": "237Np"}, "method": {"name": "r²SCAN+rVV10", "program": "dft", "known_error": "In our tests its isomer shifts missed 6 measured ones by 6 mm/s on average, of a range of 92."}, "notes": ["The parameters are for atoms at rest. They are calculated with harder PAW data than usual. Velocities are for the γ ray of 59.54 keV. The coupling is eQVzz, for the ground level's tabulated quadrupole moment Q of +3886 mb (Stone, IAEA, INDC(NDS)-0833, 2021).", "The isomer shift is against NpAl₂, from the density at the nucleus by a straight line that is fitted to the measured shifts of 6 sites. So few sites, of which only one is in a metal, make the known error itself unsure. The one of Np(VI) was missed by 16 mm/s when it was left out of the fit. We haven't compared this nucleus's calculated couplings with measured ones.", "Spin–orbit coupling is left out, which can move the gradients at and beside Np and Te. In our tests it moved some heavy elements' by next to nothing, and Bi's in Bi₂Se₃ by over half.", "The gradients are those of the magnetic state, whose order, uneven filling of the orbitals or slight distortion can give a site a gradient or an asymmetry that the structure's symmetry forbids.", "The remaining notes are on the crystal's structure and ground state.", "A partly filled 5f shell has several states in r²SCAN, and a calculation can end in one that is up to 0.1 eV per atom above the lowest, with another gap and another ranking of the magnetic orders. In our tests, r²SCAN's volumes for metals with moments on uranium, plutonium or americium ran from 6% too small to 15% too large.", "The ground state's moments on neptunium are the spins alone, without the orbital moments that spin–orbit coupling brings. The real moments on neptunium, and their order, may be quite different, and in many such metals they vanish.", "DFT can miss strong correlation in the 5f bands of neptunium, so the real states at the Fermi level may be quite different.", "The ground state's two gaps alone don't show whether spin–orbit coupling has inverted the bands.", "r²SCAN+rVV10 can give a metal moments that are too large, or that the real one lacks, and can choose the wrong order."], "caution": "The crystal's structure or ground state is in some doubt; see the notes after the results.", "values": {"sites": {"Np": {"isomer_shift_mm_per_s": 10, "quadrupole_coupling_mm_per_s": null}}}, "structure": {"cell": {"a": 7.54, "b": 12.972, "c": 9.029, "beta": 106.84}, "sites": [["Rb", "4g", 0, 0.1716, 0], ["Mn", "2c", 0, 0, 0.5], ["Np", "4h", 0, 0.3318, 0.5], ["Te", "4i", 0.2484, 0, 0.3075], ["Te", "8j", 0.2293, 0.1569, 0.6973]], "relaxed_in": "r²SCAN+rVV10", "starting_structure": "a calculated one from the Alexandria database"}, "ground_state": {"method": "r²SCAN+rVV10", "program": "dft", "energy_above_hull_meV_per_atom": 117, "magnetic_order": "ferromagnetic", "kind_of_order_is_decided_in_this_method": false}, "notes_on_the_results": {"notes": ["At Np the calculation gives a quadrupole coupling eQVzz of +11.73 mm/s, from Vzz = +5.99 at 54° to its shortest bond (to Te) and η = 0.37, with Vzz in 10²¹ V/m².", "No quadrupole coupling is given as a value, since the f shell may be partly filled, and this calculation can't be relied on for which of its orbitals are filled.", "No hyperfine field is given, since at Np it usually comes mostly from the 5f electrons' orbital moment, which needs spin–orbit coupling.", "The remaining notes are on the crystal's structure and ground state.", "The magnetic order is undecided, since the lowest states are too close to rank with confidence."]}, "run_times": {"this_property": ["r²SCAN+rVV10 single point with electric field gradients, 2 runs (11 atoms, spin-polarised, 800 eV cutoff): 7.2 min (245 k-points) and 33 min (480 k-points) on 16 vCPUs (Intel Xeon)."]}}